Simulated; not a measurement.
{"material": "amorphous SiO₂/largely crystalline HfO₂ with an oxide layer of 75% In and 25% Mg", "family": "dipole layers between amorphous silica and largely crystalline hafnia", "design": {"dopant": "Mg", "codopant": "In", "share": 75}, "added_cations_1e14_per_cm2": {"In": 5.44, "Mg": 1.81}, "method": "Learned potentials made this structure. NEP89 quenched the two films, and PET-MAD relaxed them, and then, with every mass set to 25 u, melted the middle of the stack at 5000 K, held it at 3200 K for 4.5 ps, cooled it to 1400 K in 9 ps and then to 100 K, and relaxed it. r²SCAN at 500 eV (PAW, Γ point, dipole correction) then relaxed it for up to 12 steps, towards 0.12 eV/Å. Atoms tagged 0 stayed where the potentials put them, and those tagged 2 moved as one body. The undoped stacks' and crystalline oxides' values were calculated beforehand in the DFT code, with the same PAW files. A threshold shift is the vacuum step of a blank, which is the same stack with a layer of HfO₂, less this stack's.", "check_against_measurements": "This method missed its check: for six elements, differences between mean shifts were 0.32 V off, where 0.25 was allowed and predicting no change gives 0.44. That supports a large change's direction, and not its size. The other quantities are unchecked. No measured shift was compared for In.", "limits": "There is no silicon channel, gate metal or fixed charge, and the layer was put at the interface by hand. The potentials have no explicit long-range electrostatics. PET-MAD's energies favour large dipoles more than r²SCAN's do, so it probably exaggerates differences between layers. The slab's free faces can set its gap. The melt's height is fixed by an assumed volume for each oxide, which the added thickness mostly repeats.", "note": "This is one small glass. Its step scatters from glass to glass by 0.6 to 1.2 V, depending on the layer, so only the mean of many is a prediction. A state's shares are as the DFT code divides it among the atoms, and another division would give other shares.", "zero_of_the_shifts": "The blank only adds HfO₂ to HfO₂, which should shift nothing, yet its vacuum step lies 0.26 ± 0.05 V from that of the stack with no layer, for an unknown cause. So the zero of these shifts is unsure by about that much, and those from the blank were mostly more negative than the measured ones.", "threshold_shift_of_all_cells_V": {"mean": -0.276, "standard_error": 0.065, "cells": 128, "mean_from_the_stack_with_no_layer": -0.012}, "r2SCAN": {"vacuum_step_hafnia_less_silica_eV": -0.658, "slab_gap_eV": 2.112, "highest_filled_state_shares": {"O": 0.96, "Si": 0.0, "Hf": 0.04, "In": 0.0, "Mg": 0.0}, "lowest_empty_state_shares": {"O": 0.52, "Si": 0.01, "Hf": 0.03, "In": 0.43, "Mg": 0.01}, "threshold_shift_V": -0.803, "largest_force_left_eV_per_angstrom": 0.358, "dopants": {"In": {"effective_coordination_number": 4.7, "oxygen_bond_angstrom": 2.113, "share_of_its_oxygens_on_Si": 0.46, "share_of_its_oxygens_on_Hf": 0.58}, "Mg": {"effective_coordination_number": 3.97, "oxygen_bond_angstrom": 2.021, "share_of_its_oxygens_on_Si": 0.62, "share_of_its_oxygens_on_Hf": 0.38}}, "Si_O_Si_bridges": 40, "oxygens_on_one_Si": 16, "O_O_bonds": 0}, "structure_from_the_learned_potentials": {"cell_angstrom": [10.5, 10.5, 29.0], "elements": "O Si O O O O O O O O O O O Si Si Si O O Si Si O O O O Si Si O Si Si O Si O Si O O O O Si O Si Si O O O Si O O O O O Si O O O O O O O Si O Si O Si O O Si Si Si Si O O O Hf O O Hf Hf O O O O O O O O O O O O Hf O O O Hf O Hf O O O O O O Hf O Hf O O Hf Hf Hf O O Hf O O O Hf Hf O O O O Hf O Hf Hf O Hf O Hf O Hf O O Hf Hf O O O Hf O O O Hf In O In O O O O O O Mg O O O In Mg In In In O", "tags": "0110011100010000110011011111000110010011100000101001011000011110001100111112112222211121222111121121222111221121222211221121212211222112221112121111111111111111111", "positions_angstrom": [[9.02, 7.674, 6.345], [7.977, 8.122, 12.478], [3.414, 7.796, 11.006], [6.569, 7.898, 8.954], [5.704, 0.952, 7.996], [4.77, 8.374, 14.069], [9.346, 2.327, 13.452], [2.513, 1.67, 10.115], [7.184, 9.766, 6.407], [5.627, 4.313, 5.778], [6.888, 3.154, 7.663], [1.878, 4.195, 11.075], [9.786, 10.264, 6.304], [10.114, 6.482, 6.683], [3.222, 9.884, 6.625], [6.782, 3.162, 6.035], [1.574, 3.059, 17.87], [4.254, 0.638, 15.417], [4.653, 4.762, 7.044], [9.652, 3.538, 6.319], [5.673, 6.055, 10.659], [9.216, 8.34, 17.827], [3.261, 10.345, 8.177], [5.876, 2.685, 10.035], [5.99, 5.729, 12.216], [2.117, 7.79, 10.091], [1.736, 9.442, 10.037], [1.853, 3.827, 16.407], [9.175, 4.836, 8.941], [6.327, 1.685, 5.544], [5.993, 0.391, 6.472], [6.954, 10.242, 10.21], [2.832, 10.279, 15.489], [0.166, 2.249, 6.178], [3.303, 5.57, 6.62], [0.164, 5.448, 12.846], [5.41, 5.811, 8.01], [2.508, 6.942, 7.037], [2.108, 10.101, 14.049], [5.628, 2.824, 11.629], [7.687, 8.901, 9.631], [2.224, 7.022, 8.629], [3.272, 8.268, 6.544], [9.987, 6.098, 8.275], [8.67, 9.215, 6.835], [1.891, 0.118, 6.003], [8.423, 8.165, 10.888], [4.352, 3.371, 7.881], [4.598, 10.386, 11.583], [10.084, 5.055, 5.872], [0.534, 0.724, 6.707], [9.904, 4.631, 10.38], [1.067, 7.062, 6.325], [2.469, 7.281, 13.674], [6.452, 1.505, 12.29], [8.748, 9.251, 8.457], [8.274, 3.358, 5.463], [9.363, 3.619, 7.902], [5.638, 2.512, 8.469], [4.054, 2.913, 11.863], [6.173, 10.436, 11.64], [4.746, 5.895, 13.214], [0.649, 5.254, 11.265], [4.597, 10.316, 5.904], [0.81, 0.624, 8.336], [6.348, 6.304, 9.21], [2.468, 2.688, 11.454], [3.961, 6.935, 14.219], [2.168, 0.381, 9.226], [7.698, 5.417, 9.205], [7.347, 0.582, 19.647], [0.986, 6.815, 10.846], [9.06, 4.505, 19.348], [1.832, 7.993, 18.054], [8.9, 5.726, 17.564], [1.996, 0.544, 23.104], [1.99, 9.62, 19.387], [0.36, 5.733, 19.235], [3.745, 6.943, 23.536], [3.744, 9.75, 23.477], [7.243, 9.752, 23.484], [7.246, 1.693, 23.535], [3.745, 4.5, 23.482], [0.405, 0.421, 18.812], [7.287, 3.287, 19.763], [7.363, 8.519, 19.737], [8.985, 4.547, 21.528], [3.341, 3.333, 16.11], [8.994, 7.268, 21.721], [8.994, 0.546, 23.107], [5.494, 9.795, 21.523], [5.419, 2.884, 18.076], [3.667, 5.656, 18.805], [7.261, 1.857, 18.105], [0.193, 8.703, 19.992], [1.995, 5.794, 23.109], [0.656, 3.155, 15.47], [8.705, 0.357, 17.493], [8.984, 9.795, 21.522], [9.1, 2.95, 17.887], [7.243, 4.502, 23.49], [5.494, 4.546, 21.527], [5.496, 0.545, 23.108], [7.132, 2.627, 15.977], [5.505, 4.537, 19.253], [3.716, 8.608, 19.906], [3.745, 1.691, 23.534], [0.246, 3.131, 22.009], [3.992, 1.684, 17.221], [1.955, 4.385, 19.437], [1.993, 4.542, 21.526], [0.215, 3.363, 20.004], [3.747, 8.38, 22.006], [1.996, 2.016, 21.717], [5.495, 7.268, 21.723], [1.992, 9.791, 21.521], [0.232, 6.858, 17.494], [0.005, 1.482, 17.17], [0.243, 9.75, 23.474], [0.246, 6.943, 23.534], [5.423, 8.116, 17.89], [5.765, 0.402, 17.478], [0.246, 8.38, 22.004], [1.541, 5.406, 16.717], [7.245, 3.136, 22.011], [9.023, 9.83, 19.332], [7.246, 6.944, 23.537], [3.746, 3.131, 22.008], [3.42, 0.516, 18.805], [8.979, 9.119, 15.748], [0.247, 1.691, 23.533], [8.994, 5.797, 23.112], [5.497, 2.018, 21.722], [7.279, 5.779, 19.644], [7.31, 7.167, 18.122], [5.496, 5.796, 23.112], [8.995, 2.019, 21.72], [0.244, 4.501, 23.48], [10.095, 0.393, 15.441], [3.674, 7.204, 17.486], [3.718, 3.436, 19.96], [1.995, 7.265, 21.719], [6.204, 5.448, 17.416], [7.245, 8.385, 22.008], [5.433, 9.862, 19.344], [6.907, 9.356, 12.594], [7.704, 1.556, 14.316], [1.646, 2.039, 12.605], [6.387, 4.119, 12.266], [7.379, 10.223, 15.005], [3.397, 8.976, 16.284], [7.329, 7.948, 16.129], [1.984, 0.773, 16.482], [0.507, 7.292, 13.77], [9.185, 8.325, 13.53], [7.246, 6.658, 12.703], [4.034, 6.394, 15.73], [3.34, 9.12, 12.588], [0.632, 1.366, 14.023], [7.601, 4.681, 16.064], [9.647, 4.214, 14.187], [5.646, 9.354, 15.826], [10.457, 7.634, 15.638]]}, "structure_after_r2SCAN": {"cell_angstrom": [10.5, 10.5, 29.0], "elements": "O Si O O O O O O O O O O O Si Si Si O O Si Si O O O O Si Si O Si Si O Si O Si O O O O Si O Si Si O O O Si O O O O O Si O O O O O O O Si O Si O Si O O Si Si Si Si O O O Hf O O Hf Hf O O O O O O O O O O O O Hf O O O Hf O Hf O O O O O O Hf O Hf O O Hf Hf Hf O O Hf O O O Hf Hf O O O O Hf O Hf Hf O Hf O Hf O Hf O O Hf Hf O O O Hf O O O Hf In O In O O O O O O Mg O O O In Mg In In In O", "tags": "0110011100010000110011011111000110010011100000101001011000011110001100111112112222211121222111121121222111221121222211221121212211222112221112121111111111111111111", "positions_angstrom": [[9.02, 7.674, 6.345], [7.925, 8.028, 12.412], [3.487, 7.711, 10.879], [6.569, 7.898, 8.954], [5.704, 0.952, 7.996], [4.745, 8.113, 13.99], [9.49, 1.753, 12.993], [2.489, 1.659, 10.146], [7.184, 9.766, 6.407], [5.627, 4.313, 5.778], [6.888, 3.154, 7.663], [1.968, 4.207, 11.003], [9.786, 10.264, 6.304], [10.114, 6.482, 6.683], [3.222, 9.884, 6.625], [6.782, 3.162, 6.035], [1.47, 2.674, 17.636], [4.166, 0.357, 15.322], [4.653, 4.762, 7.044], [9.652, 3.538, 6.319], [5.659, 5.996, 10.638], [9.123, 7.874, 17.666], [3.261, 10.345, 8.177], [5.838, 2.65, 10.038], [5.988, 5.622, 12.175], [2.145, 7.808, 10.05], [1.763, 9.451, 10.058], [1.773, 3.434, 16.185], [9.175, 4.836, 8.941], [6.327, 1.685, 5.544], [5.993, 0.391, 6.472], [6.962, 10.23, 10.17], [2.785, 9.962, 15.402], [0.166, 2.249, 6.178], [3.303, 5.57, 6.62], [0.222, 5.315, 12.714], [5.41, 5.811, 8.01], [2.508, 6.942, 7.037], [2.108, 9.861, 13.897], [5.661, 2.739, 11.638], [7.69, 8.886, 9.612], [2.224, 7.022, 8.629], [3.272, 8.268, 6.544], [9.987, 6.098, 8.275], [8.67, 9.215, 6.835], [1.891, 0.118, 6.003], [8.414, 8.102, 10.844], [4.352, 3.371, 7.881], [4.558, 10.331, 11.516], [10.084, 5.055, 5.872], [0.534, 0.724, 6.707], [9.976, 4.591, 10.334], [1.067, 7.062, 6.325], [2.439, 7.078, 13.507], [6.454, 1.398, 12.242], [8.748, 9.251, 8.457], [8.274, 3.358, 5.463], [9.363, 3.619, 7.902], [5.638, 2.512, 8.469], [4.076, 2.816, 11.917], [6.135, 10.37, 11.565], [4.713, 5.679, 13.145], [0.73, 5.281, 11.132], [4.597, 10.316, 5.904], [0.81, 0.624, 8.336], [6.348, 6.304, 9.21], [2.53, 2.708, 11.416], [3.883, 6.697, 14.134], [2.168, 0.381, 9.226], [7.698, 5.417, 9.205], [7.293, 0.114, 19.481], [0.995, 6.852, 10.82], [8.994, 4.036, 19.158], [1.728, 7.508, 17.836], [8.689, 5.284, 17.145], [1.926, 0.019, 22.88], [1.895, 9.149, 19.174], [0.219, 5.229, 18.918], [3.675, 6.418, 23.312], [3.675, 9.225, 23.252], [7.174, 9.227, 23.26], [7.177, 1.168, 23.31], [3.676, 3.976, 23.257], [0.333, -0.044, 18.605], [7.177, 2.804, 19.584], [7.315, 8.052, 19.564], [8.916, 4.022, 21.304], [3.289, 2.992, 15.954], [8.925, 6.744, 21.496], [8.925, 0.022, 22.882], [5.424, 9.27, 21.298], [5.512, 2.659, 17.688], [3.501, 5.232, 18.681], [7.228, 1.39, 17.99], [0.134, 8.21, 19.767], [1.926, 5.27, 22.884], [0.62, 2.682, 15.247], [8.654, -0.091, 17.313], [8.915, 9.271, 21.298], [8.999, 2.515, 17.689], [7.174, 3.978, 23.266], [5.425, 4.022, 21.303], [5.427, 0.021, 22.884], [7.229, 2.39, 15.534], [5.38, 4.122, 19.114], [3.624, 8.083, 19.61], [3.676, 1.166, 23.31], [0.176, 2.607, 21.784], [3.92, 1.383, 17.144], [1.866, 3.933, 19.252], [1.923, 4.018, 21.302], [0.144, 2.874, 19.78], [3.678, 7.856, 21.781], [1.926, 1.491, 21.492], [5.426, 6.743, 21.499], [1.923, 9.267, 21.297], [0.138, 6.403, 17.21], [-0.053, 1.087, 16.99], [0.174, 9.226, 23.25], [0.177, 6.418, 23.31], [5.401, 7.887, 17.707], [5.676, 0.139, 17.338], [0.176, 7.855, 21.78], [1.347, 4.989, 16.333], [7.176, 2.612, 21.787], [8.991, 9.347, 19.17], [7.177, 6.42, 23.312], [3.676, 2.607, 21.784], [3.366, 0.099, 18.659], [8.874, 8.795, 15.652], [0.178, 1.167, 23.309], [8.924, 5.272, 22.887], [5.428, 1.494, 21.498], [7.267, 5.291, 19.359], [7.231, 6.817, 17.94], [5.427, 5.271, 22.888], [8.926, 1.495, 21.496], [0.175, 3.976, 23.255], [9.974, 0.115, 15.206], [3.654, 6.863, 17.444], [3.668, 2.905, 19.642], [1.926, 6.741, 21.494], [5.812, 5.31, 17.34], [7.175, 7.86, 21.784], [5.317, 9.49, 19.184], [6.828, 9.244, 12.504], [7.923, 1.15, 14.087], [1.582, 2.181, 12.612], [6.438, 4.031, 12.227], [7.303, 9.962, 14.927], [3.315, 8.658, 16.186], [7.247, 7.62, 15.944], [1.877, 0.415, 16.355], [0.488, 7.142, 13.653], [9.152, 8.233, 13.432], [7.218, 6.569, 12.671], [3.877, 6.113, 15.62], [3.448, 8.92, 12.512], [0.699, 0.733, 13.746], [7.102, 4.223, 16.209], [10.512, 3.429, 13.392], [5.585, 9.078, 15.728], [10.418, 7.407, 15.478]]}, "run_times": ["melt and quench of 2 cells with the learned potential PET-MAD, 64 runs (163 atoms): 2,043 to 5,865 s each on 4 vCPUs (AMD EPYC, Intel Xeon).", "r²SCAN relaxation, 128 runs (163 atoms): 87 to 713 s each on 16 vCPUs (AMD EPYC, Intel Xeon).", "HSE06 single point, 4 runs (163 atoms): 634 to 851 s each on 16 vCPUs (AMD EPYC, Intel Xeon)."]}